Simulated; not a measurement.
{"title": "A matched pair for the selective deposition of HfO₂: Hf(OtBu)₄, with SiMe₃(NMe₂) as the inhibitor, on Cu(111) and on SiO₂", "precursor": "Hf(OtBu)₄ [tetrakis(tert-butoxo)hafnium]", "inhibitor": "SiMe₃(NMe₂) [(dimethylamino)trimethylsilane]", "co-reactant": "H₂O [water]", "series": ["Selective deposition: each precursor, after SiMe₃(NMe₂) [(dimethylamino)trimethylsilane], on two surfaces. The first is bare Cu(111), and the second is amorphous SiO₂ with 4.1 OH per nm²", "Selective deposition: Hf(OtBu)₄ [tetrakis(tert-butoxo)hafnium], after each inhibitor, on two surfaces. The first is bare Cu(111), and the second is amorphous SiO₂ with 4.1 OH per nm²"], "method": "Plane-wave PAW DFT, on periodic slabs. Learned potentials quenched any glass and proposed the poses and paths, and r²SCAN+rVV10 refined the lowest, so it gives the structures, bond lengths and charges. The other functionals' energies are single points on those structures, with hybrids only where the slab has a gap. A lower pose or path may exist, and only a few sorts of first reaction were searched. On a layer those were up to three sorts at what is left of the surface, and one attack on the inhibitor.", "known_errors": "Such calculations failed our test of whether they predict a measured selectivity. A kinetic rule, which we fixed beforehand, turned their energies into a call of growth on one surface, on the other, or with no selectivity. It was right for 22 of 50 published cases (44%), where always saying “no selectivity” is right for 25. Of the 25 selective cases it got 6 and had 3 backwards, and it called 9 of the other 25 selective. Where all the functionals agreed it was right for 19 of 38. On 24 further cases it got 11, as does that same guess. This tests the slabs, the energies and that rule together, and says nothing of any one energy's accuracy. The simpler comparisons of rates that are given here weren't tested themselves, and neither they nor the methods' agreement should be read as a forecast of whether or where a film grows. Each surface is one small, ideal patch, which is taken to stay as it is. A rate is that of the most reactive site that was found, however scarce, so a face with few such sites can seem as reactive as one with many. Steps, grain boundaries, dirt, later reactions, the precursor's decomposition in the gas and the growth of nuclei are left out, so a ratio of first steps' rates isn't a film's selectivity. This method's transition states missed our check against measurements: r²SCAN+rVV10 put 18 of 19, mostly of small molecules on silicon and metals, lower against the gas than experiments do, and was off by 0.38 eV on average (76% of their mean size, or 3.7 decades in a rate at 250 °C), and rev-vdW-DF2 by 0.30 eV (59%). A second check judged r²SCAN+rVV10's mean errors by pass marks that we fixed beforehand. Its measurements are mostly of small molecules, and its desorptions mostly of weakly bound ones, near 200 K. The 55 free-energy barriers to desorption from metals were 22% off, mostly too high, which passes, but is no better than guessing one value for all (rev-vdW-DF2 was 30% off, mostly too low, and misses). Without Au and Ag r²SCAN+rVV10's error is 32%, which would miss. The 31 on bare oxides and graphite were 18% off, which passes (rev-vdW-DF2 was 29% off, and misses). The 20 prefactors of desorption were 1.5 decades off, mostly too high, which only just passes, but is no better than guessing one value for all. The 16 free-energy barriers to a first reaction on metals were 26% off, mostly too low, which misses (rev-vdW-DF2 was 26% off, mostly too low, and misses). The 14 free-energy barriers to a layer's decomposition on metals were 51% off, mostly too high, which misses, and is no better than guessing one value for all (rev-vdW-DF2 was 50% off, and misses). The worst was four times too high, in a perfect layer that left its fragments no free site, and 3 more layers gave no value. The 10 chances that a precursor reacts at a collision were 4.2 decades off, too high in 8, which misses, and is no better than guessing one value for all (rev-vdW-DF2 was 4.0 decades off, too high in 8, and misses). About half of those references are our estimates from the dose that saturates a face, whereas the calculation is for its best site. The 12 chances that H₂ or CH₄ reacts at a collision with a metal were 1.6 decades off, too high in 12, which passes (rev-vdW-DF2 was 1.0 decades off, too high in 10, and passes). The 43 full layers' densities were 27% off, which misses. On metals the outcome was right for 42 of 43 molecules that react on heating, and 18 of 27 that leave whole, which misses. Another 5 of its slowest cases hadn't ended. No rate was checked for a precursor of Mo, Ru or Hf, on a native oxide, or for any precursor on a layer. The SiO₂ slab isn't in its lowest form. The values here count from the slab as it was prepared, unless they say otherwise.", "definitions": "Energies are electronic ones, in eV, with no zero-point term. A binding energy, a top and a reaction energy count from the surface and the molecule apart, and are negative where they lie lower. A reaction's top is its highest saddle, or what stands in for one, and its products may lie higher still. Its barrier is that top above the whole molecule's bound state, as it's given. No barrier was searched between that state and the gas or a path's start, so the desorption barrier is taken as the binding's size. A reaction's values are those of the site where its path was followed, and its product may lie lower at another. A table of the fastest reaction's rates takes each method's own fastest at each temperature. But on a layer each reaction's way in from the gas was followed too, and gives the top where it's the harder step. A layer's loss counts from the intact layer, with any co-reactant apart. It's that of one of the better-held molecules, so a weaker one may go sooner, and the last ones later. A method that has no value for it is given r²SCAN+rVV10's in the fates. Those and the uptakes are a freshly dosed layer's, before any co-reactant. A star marks what is bound to the surface, and ·H a molecule or ligand that has taken up a hydrogen.", "rates": {"about": "Rates are by transition-state theory, from each named method's energies on r²SCAN+rVV10's structures, with a value for each temperature. The spread is the range of the methods' logarithms. rev-vdW-DF2 and optB88-vdW are close kin, so their agreement shows little. Gases are ideal, with their translation, rigid rotation, symmetry number and spin. Calculated vibrations are r²SCAN+rVV10's harmonic ones, of the whole molecule and of the surface's light atoms that it engages. A small imaginary one counts as real, and any under 50 cm⁻¹ is raised to that. Estimated vibrations come from a rule of ours, which turns a gas's rigid motions into soft vibrations and is fitted to calculated ones, so their prefactors are only typical ones. On 919 calculated states, most of them outside that fit, it misses the free energy's thermal part by 12% on average (about 13-fold in a rate at 280 °C), and by far more with bulky ligands, so it's shifted to match a like calculated state where there is one. For a bulky precursor that is bonded or reacting on an insulator's layer, that shift instead comes from fits of ours to how tightly its structure is held, made on about 4,000 calculated states. With each face left out in turn, they miss those states' thermal part by 5% on average (about threefold in a rate at 250 °C). They're less sure in the most crowded states, and at a top that is no saddle. Every site is taken to cover 0.2 nm², to match the calculated one, to ignore its neighbours and to trap each molecule that strikes it while it's empty. Desorption follows from that by detailed balance. “At once” marks a constant over kT/h, about 10¹³ s⁻¹, where this theory fails and no spread is given. A reaction's rate is how fast an unreacted site is converted for good, if that were its only reaction. A product can fall back until its by-product leaves, or until a further step uses it up, which is assumed to take a second. Only the time that a site spends unreacted is counted, so a rate can exceed that step's. A layer's group that leaves as a molecule counts as lost only once it's in the gas. An H atom that splits off an arriving molecule on a metal is assumed not to return. The rate includes the wait for a molecule, so it can't exceed the collisions, and methods that all reach that limit may still differ on the barrier. Tunnelling, other conformers and a weakly bound molecule's free gliding are left out, so the spread isn't the whole error. These are single steps on an ideal face, and not rates of growth.", "celsius": [150, 250, 350], "pressures_Pa": {"precursor": 10, "inhibitor": 100, "co-reactant": 100}}, "surfaces": {"Cu(111)": {"is": "bare Cu(111)", "work_function_eV": {"r²SCAN+rVV10": 4.94}}, "SiO₂": {"is": "amorphous SiO₂ with 4.1 OH per nm²", "note": "This is one patch of 1.5 nm² of one glass, whose sites differ from each other and from other patches'. It has strained small rings, and hollows about 5 Å deep.", "slab's_band_edges_from_the_vacuum_eV": {"r²SCAN+rVV10": {"highest_filled": -8.15, "lowest_empty": -1.93}, "HSE06-D3(BJ)": {"highest_filled": -9.09, "lowest_empty": -1.75}}}}, "precursor_on_the_clean_surfaces": {"Cu(111)": {"cell": "1.48 nm², 108 atoms before the gas, 3×3 k-points and 540 eV", "whole_molecule": {"held_by": "4 bonds between its Hf and the face's Cu and 2 bonds between its O and the face's Cu", "shortest_distances_Å": {"its Hf to the face's Cu": 2.94, "its O to the face's Cu": 2.05}, "its_most_stretched_bond": "Hf–O, by 10%", "bader_charge_of_the_bound_molecule_e": -0.1, "binding_energy_eV": {"r²SCAN+rVV10": -1.62, "rev-vdW-DF2": -0.87, "optB88-vdW": -1.29, "spread": "0.75 eV (46%)"}, "vibrations": "calculated", "desorption": {"log10_prefactor_per_second_at_250_C": 22.0, "log10_rate_constant_per_second": {"r²SCAN+rVV10": [2.8, 6.5, 8.9], "rev-vdW-DF2": [11.7, "at once", "at once"], "optB88-vdW": [6.7, 9.7, 11.6], "spread": [8.9, null, null]}}}, "fastest_reaction_by_r²SCAN+rVV10_at_250_C": {"equation": "Hf(OtBu)₄ → Hf(OtBu)₃* + OtBu*", "doubts": ["Some of these results are doubtful; see the notes after them."], "sort": "scission of its Hf–OtBu bond", "lengths_at_its_top_Å": {"Hf–O, parting": 3.09}, "bader_charge_of_the_gas's_atoms_at_its_end_e": -0.12, "reaction_energy_eV": {"r²SCAN+rVV10": -1.97, "rev-vdW-DF2": -1.26, "optB88-vdW": -1.66, "spread": "0.71 eV (36%)"}, "vibrations": "calculated", "log10_prefactor_per_second_at_250_C": 13.8, "notes_on_the_results": {"doubts": ["By r²SCAN+rVV10 at 250 °C its product mostly falls back, so its rate rests on the assumed further step, and would be higher if that is quicker, as when its parts move apart on the metal or one of them desorbs.", "On its path the molecule comes near its periodic image, so the values include that contact.", "Its reaction energy is that of a lower form of the product, to which no way was calculated."]}}, "other_reactions": [{"equation": "Hf(OtBu)₄ → C₁₆H₃₅HfO₄* + H*, by C–H scission", "doubts": ["Some of these results are doubtful; see the notes after them."], "r²SCAN+rVV10": {"reaction_energy_eV": -1.03}, "notes_on_the_results": {"doubts": ["Its reaction energy is that of a lower form of the product, to which no way was calculated."]}}]}, "SiO₂": "It isn't given here."}, "inhibitor_on_the_clean_surfaces": {"Cu(111)": {"cell": "0.88 nm², 64 atoms before the gas, 4×4 k-points and 510 eV", "whole_molecule": {"held_by": "no bond or hydrogen bond, going by distances", "shortest_distances_Å": {"its N to the face's Cu": 2.36}, "its_most_stretched_bond": "Si–N, by 4%", "bader_charge_of_the_bound_molecule_e": 0.0, "binding_energy_eV": {"r²SCAN+rVV10": -0.93, "rev-vdW-DF2": -0.66, "optB88-vdW": -0.81, "spread": "0.27 eV (29%)"}, "vibrations": "calculated", "desorption": {"log10_prefactor_per_second_at_250_C": 18.0, "log10_rate_constant_per_second": {"r²SCAN+rVV10": [7.8, 9.7, 11.0], "rev-vdW-DF2": [11.0, 12.4, "at once"], "optB88-vdW": [9.2, 10.9, 12.0], "spread": [3.2, 2.7, null]}}}, "fastest_reaction_by_r²SCAN+rVV10_at_250_C": {"equation": "SiMe₃(NMe₂) → C₅H₁₄NSi* + H*, by C–H scission", "doubts": ["Some of these results are doubtful; see the notes after them."], "sort": "scission of one of its C–H bonds", "lengths_at_its_top_Å": {"C–H, parting": 2.1}, "bader_charge_of_the_gas's_atoms_at_its_end_e": -0.26, "reaction_energy_eV": {"r²SCAN+rVV10": -0.37, "rev-vdW-DF2": -0.09, "optB88-vdW": -0.17, "spread": "0.28 eV (76%)"}, "vibrations": "calculated", "log10_prefactor_per_second_at_250_C": 13.2, "notes_on_the_results": {"doubts": ["By r²SCAN+rVV10 at 250 °C its H could return within a second, so its rate holds only if that H is carried off."]}}, "other_reactions": [{"equation": "SiMe₃(NMe₂) → SiMe₃* + NMe₂*", "r²SCAN+rVV10": {"reaction_energy_eV": -0.45}}]}, "SiO₂": {"cell": "1.45 nm², 101 atoms before the gas, 1×1 k-points and 540 eV", "whole_molecule": {"held_by": "1 hydrogen bond between its N and the face's H", "shortest_distances_Å": {"its N to the face's H": 1.61}, "its_most_stretched_bond": "Si–N, by 3%", "bader_charge_of_the_bound_molecule_e": 0.12, "binding_energy_eV": {"r²SCAN+rVV10": -1.08, "rev-vdW-DF2": -1.06, "optB88-vdW": -1.3, "HSE06-D3(BJ)": -1.18, "ωB97M-V": -1.06, "spread": "0.24 eV (22%)"}, "vibrations": "calculated", "desorption": {"log10_prefactor_per_second_at_250_C": 18.4, "log10_rate_constant_per_second": {"r²SCAN+rVV10": [6.5, 8.8, 10.3], "rev-vdW-DF2": [6.8, 9.0, 10.5], "optB88-vdW": [4.0, 6.7, 8.6], "HSE06-D3(BJ)": [5.4, 7.9, 9.6], "ωB97M-V": [6.9, 9.1, 10.6], "spread": [2.9, 2.4, 2.0]}}}, "fastest_reaction_by_r²SCAN+rVV10_at_250_C": {"equation": "O–H* + SiMe₃(NMe₂) → O–SiMe₃* + HNMe₂", "doubts": ["Some of these results are doubtful; see the notes after them."], "sort": "exchange of its NMe₂ with the face's O–H", "lengths_at_its_top_Å": {"O–H, parting": 2.16, "H–N, forming": 1.02, "Si–O, forming": 1.93}, "reaction_energy_with_the_by_product_in_the_gas_eV": {"r²SCAN+rVV10": -0.99, "rev-vdW-DF2": -0.92, "optB88-vdW": -1.02, "HSE06-D3(BJ)": -1.01, "ωB97M-V": -1.0, "spread": "0.10 eV (10%)"}, "desorption_barrier_of_the_by_product_eV": {"r²SCAN+rVV10": 0.51, "rev-vdW-DF2": 0.47, "optB88-vdW": 0.66, "HSE06-D3(BJ)": 0.54, "ωB97M-V": 0.54, "spread": "0.19 eV (37%)"}, "vibrations": "calculated", "log10_prefactor_per_second_at_250_C": 12.1, "notes_on_the_results": {"doubts": ["An approximate top stands in for its transition state, so its rate is rough.", "Its top is a saddle that a separate search of ours found, and wasn't converged again here."]}}}}, "inhibitor_layers": {"Cu(111)": {"form": "a layer of SiC₅H₁₄N from SiMe₃(NMe₂), held by C–Cu bonds (SiMe₃(NMe₂) → SiC₅H₁₄N* + ½ H₂)", "height_Å": 6.2, "bonds_to_the_face": {"C–Cu": {"for_each_molecule": 1.5, "mean_Å": 2.17}, "N–Cu": {"for_each_molecule": 0.2, "mean_Å": 2.19}}, "share_of_the_face_hidden_from_above": 0.98, "widest_opening_from_above_Å": 0.5, "widest_opening_with_one_missing_Å": 5.2, "energy_of_adding_the_first_eV": {"r²SCAN+rVV10": -0.1, "rev-vdW-DF2": 0.21, "optB88-vdW": 0.15, "spread": "0.31 eV (310%)"}, "notes_on_the_results": {"doubts": ["By r²SCAN+rVV10 this form wouldn't be taken up in 100 s at 100 Pa and then stay for a second, between 100 and 300 °C, so the layer may not form.", "At 200 °C, with the inhibitor at 100 Pa and what it gives off at 0.1 Pa, this layer's free energy is about 2.2 eV a cell above that of the clean face, by r²SCAN+rVV10 and a lone molecule's thermal terms. So it would fill only with more of the inhibitor, or less of that gas."]}}, "SiO₂": {"form": "a layer of SiC₃H₉ from SiMe₃(NMe₂), held by Si–O bonds, in place of some of the face's H (SiMe₃(NMe₂) + H* → SiC₃H₉* + C₂H₇N)", "molecules_in_the_cell": 4, "molecules_per_nm2": 2.8, "height_Å": 3.1, "bonds_to_the_face": {"Si–O": {"for_each_molecule": 1.0, "mean_Å": 1.67}}, "share_of_the_face_hidden_from_above": 0.79, "widest_opening_from_above_Å": 3.2, "widest_opening_with_one_missing_Å": 5.1, "face's_protons_left_in_the_cell": {"O–H": 2}, "energy_of_adding_the_first_eV": {"r²SCAN+rVV10": -1.06, "rev-vdW-DF2": -0.97, "optB88-vdW": -1.11, "HSE06-D3(BJ)": -1.12, "ωB97M-V": -1.06, "spread": "0.15 eV (14%)"}, "loss_by_heat": {"equation": "C₃H₉OSi* + H* → C₃H₁₀OSi", "doubts": ["Some of these results are doubtful; see the notes after them."], "reaction_energy_with_the_by_product_in_the_gas_eV": {"r²SCAN+rVV10": 2.16, "rev-vdW-DF2": 1.95, "optB88-vdW": 2.21, "HSE06-D3(BJ)": 2.31, "ωB97M-V": 2.17, "spread": "0.36 eV (17%)"}, "vibrations": "calculated and estimated", "log10_rate_per_molecule_per_second": {"r²SCAN+rVV10": [-5.6, -1.4, 1.1], "rev-vdW-DF2": [-3.7, -0.4, 1.9], "optB88-vdW": [-6.0, -1.5, 1.2], "HSE06-D3(BJ)": [-7.2, -2.5, 0.2], "ωB97M-V": [-5.7, -1.7, 0.8], "spread": [3.5, 2.1, 1.7]}, "notes_on_the_results": {"doubts": ["Its top has no imaginary vibration among the atoms that were moved, so it's very flat, or needs more of the face to move.", "A path with a saddle 0.28 eV lower was passed over, for its poorer product or its other stages.", "The step C₃H₉OSi* + H* → C₃H₁₀OSi uses up a cell's 2 remaining acidic H, so by itself it can take at most 2 of its 4 molecules, and only thins the layer.", "The layer is crowded, in that its weakest molecule gains 0.4 eV less than a lone one in r²SCAN+rVV10. Any one molecule's loss can relieve that, so a fast loss may only thin the layer."]}}, "loss_by_H₂O": {"equation": "C₃H₉Si* + H₂O → C₃H₁₀OSi + H*", "doubts": ["Some of these results are doubtful; see the notes after them."], "reaction_energy_with_the_by_product_in_the_gas_eV": {"rev-vdW-DF2": 0.29, "optB88-vdW": 0.51, "HSE06-D3(BJ)": 0.46, "ωB97M-V": 0.45}, "vibrations": "calculated", "log10_rate_per_molecule_per_second": {"rev-vdW-DF2": [-12.5, -9.8], "HSE06-D3(BJ)": [-14.0, -11.0, -9.0], "ωB97M-V": [-13.4, -10.5, -8.6]}, "notes_on_the_results": {"doubts": ["The layer is crowded, in that its weakest molecule gains 0.4 eV less than a lone one in r²SCAN+rVV10. Any one molecule's loss can relieve that, so a fast loss may only thin the layer."]}}}}, "precursor_on_a_full_layer": {"Cu(111)": "It wasn't calculated, since this layer isn't shown to stay at any of these temperatures, by any of the methods.", "SiO₂": {"note": "These take the layer as given, though r²SCAN+rVV10 doesn't show it to stay at 350 °C.", "cell": "1.45 nm², with 149 atoms in the slab and its layer, 1×1 k-points and a cutoff of 540 eV", "whole_molecule": {"held_by": "no bond or hydrogen bond, going by distances", "shortest_distances_Å": {"its H to an inhibitor's H": 2.26}, "height_of_its_Hf_above_the_undisturbed_layer's_highest_heavy_atom_Å": 3.2, "bader_charge_of_the_bound_molecule_e": 0.0, "binding_energy_eV": {"r²SCAN+rVV10": -0.82, "rev-vdW-DF2": -0.74, "optB88-vdW": -1.2, "HSE06-D3(BJ)": -0.89, "ωB97M-V": -0.94, "spread": "0.46 eV (56%)"}, "vibrations": "estimated", "desorption": {"log10_rate_constant_per_second": {"r²SCAN+rVV10": [12.4, "at once", "at once"], "rev-vdW-DF2": ["at once", "at once", "at once"], "optB88-vdW": [7.8, 10.3, 12.0], "HSE06-D3(BJ)": [11.5, "at once", "at once"], "ωB97M-V": [11.0, 12.9, "at once"]}}}, "other_reactions": [{"equation": "O–[C₃H₉Si]* + Hf(OtBu)₄ → O–Hf(OtBu)₃* + [C₃H₉Si]OtBu, where the inhibitor's group is in square brackets", "r²SCAN+rVV10": {"reaction_energy_with_the_by_product_in_the_gas_eV": -0.23}}]}}, "precursor_on_a_layer_with_one_molecule_missing": {"Cu(111)": "It wasn't calculated, since this layer isn't shown to stay at any of these temperatures, by any of the methods.", "SiO₂": {"note": "These take the layer as given, though r²SCAN+rVV10 doesn't show it to stay at 350 °C.", "cell": "1.45 nm², with 137 atoms in the slab and its layer, 1×1 k-points and a cutoff of 540 eV", "whole_molecule": {"held_by": "no bond or hydrogen bond, going by distances", "shortest_distances_Å": {"its Hf to an inhibitor's H": 3.03}, "height_of_its_Hf_above_the_undisturbed_layer's_highest_heavy_atom_Å": 2.3, "bader_charge_of_the_bound_molecule_e": 0.02, "binding_energy_eV": {"r²SCAN+rVV10": -0.96, "rev-vdW-DF2": -0.82, "optB88-vdW": -1.38, "HSE06-D3(BJ)": -1.01, "ωB97M-V": -1.14, "spread": "0.56 eV (58%)"}, "vibrations": "estimated", "desorption": {"log10_prefactor_per_second_at_250_C": 20.8, "log10_rate_constant_per_second": {"r²SCAN+rVV10": [10.8, 12.7, "at once"], "rev-vdW-DF2": [12.4, "at once", "at once"], "optB88-vdW": [5.7, 8.6, 10.6], "HSE06-D3(BJ)": [10.2, 12.2, "at once"], "ωB97M-V": [8.5, 10.9, 12.5], "spread": [6.7, null, null]}}}, "fastest_reaction_by_r²SCAN+rVV10_at_250_C": {"equation": "O–H* + Hf(OtBu)₄ → O–Hf(OtBu)₃* + tBuOH", "sort": "exchange of its OtBu with the face's O–H", "lengths_at_its_top_Å": {"O–H, parting": 1.14, "H–O, forming": 1.3, "Hf–O, forming": 2.41}, "reaction_energy_with_the_by_product_in_the_gas_eV": {"r²SCAN+rVV10": -0.38, "rev-vdW-DF2": -0.2, "optB88-vdW": -0.67, "HSE06-D3(BJ)": -0.43, "ωB97M-V": -0.57, "spread": "0.47 eV (124%)"}, "desorption_barrier_of_the_by_product_eV": {"r²SCAN+rVV10": 0.63, "rev-vdW-DF2": 0.45, "optB88-vdW": 0.72, "HSE06-D3(BJ)": 0.52, "ωB97M-V": 0.76, "spread": "0.31 eV (49%)"}, "vibrations": "calculated and estimated", "log10_prefactor_per_second_at_250_C": 10.7}, "other_reactions": [{"equation": "O–[C₃H₉Si]* + Hf(OtBu)₄ → O–Hf(OtBu)₃* + [C₃H₉Si]OtBu, where the inhibitor's group is in square brackets", "r²SCAN+rVV10": {"reaction_energy_with_the_by_product_in_the_gas_eV": -0.04}}]}}, "comparison": {"about": "These are calculated steps on ideal slabs, and no forecast of whether or where a film grows, even where the methods agree. A rule that we built on such steps called 22 of 50 published cases of selective deposition rightly (44%), where always saying “no selectivity” gets 25. What follows comes from the same states as the rates above. The precursor's uptake is how often an empty site gains it for at least a second. Where the bound molecule stays that long, every collision is assumed to count, less any that a calculated saddle before that state turns back. Otherwise it's the collisions times the chance of its likeliest reaction that leaves its central atom there. It has a range where a product can fall back or carry that atom off, or where the whole molecule, if it ignored its neighbours, would fill most sites but leaves within a second, as the further step that uses that state up takes a second or no time. Where r²SCAN+rVV10 has a by-product leave within that second, its calculated exit is the further step, and gives no range. By our own criterion the inhibitor stays where a lone molecule takes the layer's form within 100 s at 100 Pa, and then can't return to the gas within a second. A form that loses an H to a metal, or an acidic one to a bare metallic nitride's N or a metal's adsorbed O (whose hop to the metal is assumed), stays instead unless it's over 0.2 eV uphill in free energy, with that H adsorbed or gone as H₂ at 0.1 Pa, and always where we lack the H's energy. The layer is then taken to be complete, unless heat removes one of its molecules, or takes one over the top of a scission on a metal (other than a β hydrogen's), within a second, which may only thin it, and the precursor then has no rate. Nor has it where a form that wouldn't last crosses such a top, or loses one of two fragments other than H, sooner than it returns to the gas. Otherwise, where no form stays the surface is taken to be clean, though a few molecules may still break there, and where only another form does, whose layer wasn't calculated, the precursor has no rate. A layer is full by our own cut-off on what a further molecule gains, and a missing molecule's site is as it was before the inhibitor came. Further bonds, cross-links and reactions of a molecule's leftover ligands are left out, and only a few sorts of loss were searched. A form that has given off a by-product is assumed not to return, though on a hydroxylated oxide it might, by taking a neighbouring OH's proton.", "the_inhibitor's_fate": {"Cu(111)": {"r²SCAN+rVV10": ["doesn't stay", "doesn't stay", "doesn't stay"], "rev-vdW-DF2": ["doesn't stay", "doesn't stay", "doesn't stay"], "optB88-vdW": ["doesn't stay", "doesn't stay", "doesn't stay"]}, "SiO₂": {"r²SCAN+rVV10": ["stays", "stays", "is thinned by heat"], "rev-vdW-DF2": ["stays", "stays", "is thinned by heat"], "optB88-vdW": ["stays", "stays", "is thinned by heat"], "HSE06-D3(BJ)": ["stays", "stays", "is thinned by heat"], "ωB97M-V": ["stays", "stays", "is thinned by heat"]}}, "at_250_C": {"the inhibitor": "By r²SCAN+rVV10, on Cu(111) the inhibitor doesn't stay, and on SiO₂ it stays. On SiO₂ the inhibitor's own barrier is rough, as its top is no saddle. On SiO₂ heat removes a better-held molecule of the layer in very roughly 10^1 s (C₃H₉OSi* + H* → C₃H₁₀OSi, +2.2 eV), but that uses up the acidic H, and so only thins it. What that leaves can differ from the calculated gap. On SiO₂ one more molecule would still lower the free energy, by about 0.5 eV. On SiO₂ our full layer is denser than most measured trimethylsilyl layers on silica, so a real one may block far less."}}, "run_times": {"about": "Measured hours of all the calculations that this pair draws on, most of which other records share. A card is a GPU.", "programs": ["dft", "dft", "PET-MAD-S 1.6.0", "dft-python", "simple-dftd3 1.7"], "r²SCAN+rVV10": {"core_hours": 2885.74}, "rev-vdW-DF2": {"core_hours": 140.43}, "optB88-vdW": {"core_hours": 171.41}, "HSE06-D3(BJ)": {"core_hours": 2.95, "card_hours": 0.2}, "ωB97M-V": {"core_hours": 9.3, "card_hours": 0.42}, "searches, and other runs": {"core_hours": 531.68, "card_hours": 0.14}}}